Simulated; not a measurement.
{"material": "amorphous SiO₂/largely crystalline HfO₂ with an oxide layer of 75% Tm and 25% Po", "family": "dipole layers between amorphous silica and largely crystalline hafnia", "design": {"dopant": "Po", "codopant": "Tm", "share": 75}, "added_cations_1e14_per_cm2": {"Po": 1.81, "Tm": 5.44}, "method": "Learned potentials made this structure. NEP89 quenched the two films, and PET-MAD relaxed them, and then, with every mass set to 25 u, melted the middle of the stack at 5000 K, held it at 3200 K for 4.5 ps, cooled it to 1400 K in 9 ps and then to 100 K, and relaxed it. r²SCAN in our DFT code at 500 eV (PAW, Γ point, dipole correction) then relaxed it for up to 12 steps, towards 0.12 eV/Å. Atoms tagged 0 stayed where the potentials put them, and those tagged 2 moved as one body. The undoped stacks' and crystalline oxides' values were calculated beforehand in our DFT code, with the same PAW files. A threshold shift is the vacuum step of a blank, which is the same stack with a layer of HfO₂, less this stack's. The learned potential is poor for open 4f shells, so it melted Lu in place of Tm, and only the DFT relaxation tells the two apart. There Tm is trivalent, with its 4f electrons held in the core, so their levels are left out of the gap.", "check_against_measurements": "This method missed its check: for six elements, differences between mean shifts were 0.32 V off, where 0.25 was allowed and predicting no change gives 0.44. That supports a large change's direction, and not its size. The other quantities are unchecked. No measured shift was compared for Po. No measured shift was compared for Tm.", "limits": "There is no silicon channel, gate metal or fixed charge, and the layer was put at the interface by hand. The potentials have no explicit long-range electrostatics. PET-MAD's energies favour large dipoles more than r²SCAN's do, so it probably exaggerates differences between layers. The slab's free faces can set its gap. The melt's height is fixed by an assumed volume for each oxide, which the added thickness mostly repeats.", "note": "This is one small glass. Its step scatters from glass to glass by 0.6 to 1.2 V, depending on the layer, so only the mean of many is a prediction. A state's shares are as our DFT code divides it among the atoms, and another division would give other shares.", "caution": "Some of these results are doubtful; see the notes after them.", "zero_of_the_shifts": "The blank only adds HfO₂ to HfO₂, which should shift nothing, yet its vacuum step lies 0.26 ± 0.05 V from that of the stack with no layer, for an unknown cause. So the zero of these shifts is unsure by about that much, and those from the blank were mostly more negative than the measured ones.", "threshold_shift_of_all_cells_V": {"mean": -0.529, "standard_error": 0.073, "cells": 125, "mean_from_the_stack_with_no_layer": -0.262}, "r2SCAN": {"vacuum_step_hafnia_less_silica_eV": -1.48, "slab_gap_eV": 3.508, "highest_filled_state_shares": {"O": 0.95, "Si": 0.03, "Hf": 0.01, "Tm": 0.01, "Po": 0.0}, "lowest_empty_state_shares": {"O": 0.49, "Si": 0.02, "Hf": 0.01, "Tm": 0.05, "Po": 0.42}, "threshold_shift_V": -0.16, "largest_force_left_eV_per_angstrom": 0.08, "dopants": {"Po": {"effective_coordination_number": 3.38, "oxygen_bond_angstrom": 2.058, "share_of_its_oxygens_on_Si": 0.29, "share_of_its_oxygens_on_Hf": 0.57}, "Tm": {"effective_coordination_number": 5.1, "oxygen_bond_angstrom": 2.203, "share_of_its_oxygens_on_Si": 0.44, "share_of_its_oxygens_on_Hf": 0.52}}, "Si_O_Si_bridges": 42, "oxygens_on_one_Si": 12, "O_O_bonds": 0}, "HSE06_on_that_structure": {"vacuum_step_hafnia_less_silica_eV": -1.573, "slab_gap_eV": 4.497}, "structure_from_the_learned_potentials": {"cell_angstrom": [10.5, 10.5, 29.0], "elements": "O O Si O Si O Si O O O O Si O Si O O Si O O O O O O Si O O O O Si O O O Si Si Si O O Si O O Si O Si O O Si Si O O Si O Si Si O Si Si O O O O O O O O O O O Si O O Si Si O O Hf Hf O O O Hf Hf O O O O Hf Hf O Hf O Hf Hf O O O O O O O Hf Hf O O O O O O O O O Hf Hf O O O Hf Hf O O Hf O Hf O O O O Hf O Hf Hf O Hf Hf O O O O O Hf O Hf O O O Tm O Tm O O O O Tm O Po O O O O Tm Po Tm O O O Tm", "tags": "000011001110110101010000001100001000010110110011101011110100011001001010111221221112122122212111212211112111122112121222212221112221122212121221111111111111111111111", "positions_angstrom": [[2.664, 7.051, 7.368], [5.564, 3.476, 7.84], [6.219, 0.589, 6.869], [2.446, 10.055, 8.779], [9.372, 5.367, 12.67], [8.174, 0.63, 10.426], [6.163, 3.412, 6.339], [1.375, 8.033, 5.335], [6.431, 8.586, 14.63], [6.678, 6.323, 9.872], [9.573, 9.192, 11.594], [8.824, 4.387, 7.157], [3.899, 8.855, 11.786], [4.907, 2.024, 11.111], [7.292, 1.156, 7.982], [10.222, 6.685, 12.104], [5.41, 6.345, 5.846], [3.863, 7.06, 9.778], [6.736, 7.254, 5.536], [0.086, 0.051, 9.658], [0.376, 8.959, 7.587], [8.032, 5.595, 7.837], [9.531, 3.603, 8.397], [0.558, 3.048, 8.419], [3.46, 4.846, 8.418], [6.916, 9.828, 6.135], [9.761, 4.097, 11.701], [4.493, 3.448, 10.321], [0.179, 8.973, 5.988], [4.008, 6.889, 5.152], [3.392, 2.081, 8.44], [5.607, 4.732, 5.522], [0.362, 2.881, 11.555], [7.649, 8.38, 6.327], [3.836, 6.4, 8.295], [9.908, 4.815, 6.016], [5.872, 1.86, 5.872], [9.617, 0.191, 10.922], [5.21, 6.528, 7.444], [0.975, 8.178, 10.093], [5.228, 9.564, 14.943], [7.77, 8.082, 7.937], [3.852, 7.227, 11.419], [9.143, 7.106, 9.824], [9.162, 8.438, 5.689], [3.307, 0.58, 7.817], [7.836, 6.786, 8.904], [3.864, 8.644, 15.074], [10.242, 1.386, 11.861], [0.934, 4.253, 5.911], [1.442, 3.109, 12.776], [4.21, 3.451, 8.703], [7.199, 1.604, 9.563], [0.247, 3.002, 15.941], [0.997, 9.401, 8.999], [3.728, 10.254, 12.563], [0.987, 2.714, 5.289], [2.569, 6.558, 12.128], [1.383, 4.032, 7.44], [1.86, 5.415, 5.278], [4.829, 0.07, 7.565], [0.954, 2.968, 10.012], [4.973, 0.053, 13.623], [2.594, 0.757, 6.362], [7.766, 3.491, 6.358], [5.79, 2.704, 12.259], [0.278, 0.039, 5.482], [2.464, 6.873, 5.748], [5.7, 1.11, 10.057], [0.528, 1.597, 7.671], [10.103, 7.789, 10.901], [1.073, 1.298, 6.141], [7.907, 2.489, 14.713], [5.156, 6.511, 12.098], [8.862, 4.923, 19.66], [2.446, 8.67, 23.428], [0.975, 8.673, 22.034], [10.02, 10.44, 20.259], [8.946, 8.681, 21.827], [2.448, 1.668, 23.427], [5.987, 10.167, 18.412], [0.165, 1.496, 18.264], [7.798, 0.193, 19.105], [1.3, 10.421, 23.848], [7.617, 3.231, 20.055], [2.447, 5.166, 23.425], [10.364, 3.419, 22.312], [4.85, 3.72, 20.156], [7.7, 5.172, 23.412], [3.745, 6.919, 23.798], [5.11, 6.92, 22.322], [3.544, 8.738, 19.761], [3.744, 10.419, 23.803], [7.768, 5.551, 12.745], [10.095, 8.712, 18.162], [3.679, 2.272, 14.858], [8.947, 1.67, 21.83], [2.358, 7.115, 19.757], [0.978, 5.169, 22.029], [5.108, 10.42, 22.325], [3.517, 5.311, 19.82], [5.32, 1.586, 18.409], [4.664, 8.595, 18.039], [2.605, 5.653, 15.215], [3.692, 8.674, 21.842], [4.93, 6.906, 20.108], [9.722, 6.853, 20.025], [8.258, 2.862, 17.746], [2.796, 3.352, 17.204], [6.222, 8.671, 22.029], [5.111, 3.419, 22.322], [0.905, 3.394, 17.956], [5.534, 3.29, 16.56], [6.224, 1.668, 22.035], [1.713, 8.162, 16.86], [10.365, 6.92, 22.311], [5.847, 6.901, 18.107], [8.997, 6.924, 23.78], [6.554, 10.418, 23.847], [7.699, 8.672, 23.414], [8.95, 5.172, 21.827], [4.251, 4.894, 16.01], [1.3, 3.42, 23.849], [8.995, 10.423, 23.79], [3.696, 1.667, 21.841], [5.628, 6.423, 16.151], [0.952, 10.176, 17.616], [7.187, 5.396, 18.62], [7.702, 1.669, 23.418], [10.362, 10.423, 22.315], [3.744, 3.416, 23.798], [4.007, 1.781, 16.81], [9.054, 1.699, 19.636], [6.224, 5.172, 22.028], [6.555, 3.424, 23.843], [1.302, 6.918, 23.843], [2.221, 9.968, 19.064], [8.995, 3.422, 23.783], [8.862, 8.855, 19.68], [3.696, 5.166, 21.842], [6.149, 3.488, 18.652], [0.978, 1.671, 22.033], [6.556, 6.922, 23.842], [4.568, 5.223, 18.087], [6.453, 4.695, 11.097], [5.087, 10.085, 20.163], [5.802, 2.57, 14.316], [10.049, 5.024, 17.897], [10.236, 3.41, 20.046], [7.209, 8.315, 18.607], [5.39, 0.106, 16.23], [0.787, 6.822, 18.385], [3.684, 1.098, 11.641], [8.813, 3.771, 15.933], [0.594, 10.062, 15.396], [10.107, 5.17, 14.093], [1.788, 4.821, 19.046], [5.278, 4.642, 14.29], [1.631, 1.541, 14.605], [1.822, 8.496, 14.844], [1.709, 5.199, 13.427], [7.341, 3.139, 9.979], [2.349, 0.761, 16.585], [2.338, 10.283, 13.436], [6.186, 6.594, 13.935]]}, "structure_after_r2SCAN": {"cell_angstrom": [10.5, 10.5, 29.0], "elements": "O O Si O Si O Si O O O O Si O Si O O Si O O O O O O Si O O O O Si O O O Si Si Si O O Si O O Si O Si O O Si Si O O Si O Si Si O Si Si O O O O O O O O O O O Si O O Si Si O O Hf Hf O O O Hf Hf O O O O Hf Hf O Hf O Hf Hf O O O O O O O Hf Hf O O O O O O O O O Hf Hf O O O Hf Hf O O Hf O Hf O O O O Hf O Hf Hf O Hf Hf O O O O O Hf O Hf O O O Tm O Tm O O O O Tm O Po O O O O Tm Po Tm O O O Tm", "tags": "000011001110110101010000001100001000010110110011101011110100011001001010111221221112122122212111212211112111122112121222212221112221122212121221111111111111111111111", "positions_angstrom": [[2.664, 7.051, 7.368], [5.564, 3.476, 7.84], [6.219, 0.589, 6.869], [2.446, 10.055, 8.779], [9.472, 5.342, 12.644], [8.151, 0.584, 10.441], [6.163, 3.412, 6.339], [1.375, 8.033, 5.335], [6.566, 8.483, 14.498], [6.703, 6.298, 9.876], [9.577, 9.163, 11.597], [8.824, 4.387, 7.157], [4.026, 8.818, 11.705], [4.923, 1.992, 11.059], [7.292, 1.156, 7.982], [10.277, 6.671, 12.079], [5.41, 6.345, 5.846], [3.867, 7.038, 9.777], [6.736, 7.254, 5.536], [0.066, 0.034, 9.65], [0.376, 8.959, 7.587], [8.032, 5.595, 7.837], [9.531, 3.603, 8.397], [0.558, 3.048, 8.419], [3.46, 4.846, 8.418], [6.916, 9.828, 6.135], [9.88, 4.074, 11.687], [4.494, 3.431, 10.321], [0.179, 8.973, 5.988], [4.008, 6.889, 5.152], [3.392, 2.081, 8.44], [5.607, 4.732, 5.522], [0.416, 2.81, 11.529], [7.649, 8.38, 6.327], [3.836, 6.4, 8.295], [9.908, 4.815, 6.016], [5.872, 1.86, 5.872], [9.603, 0.155, 10.919], [5.21, 6.528, 7.444], [0.992, 8.178, 10.086], [5.338, 9.428, 14.801], [7.77, 8.082, 7.937], [3.907, 7.192, 11.408], [9.16, 7.094, 9.814], [9.162, 8.438, 5.689], [3.307, 0.58, 7.817], [7.846, 6.785, 8.902], [3.977, 8.512, 14.871], [10.238, 1.354, 11.847], [0.934, 4.253, 5.911], [1.526, 2.986, 12.724], [4.21, 3.451, 8.703], [7.211, 1.57, 9.555], [0.36, 2.832, 15.812], [0.998, 9.401, 8.994], [3.817, 10.203, 12.482], [0.987, 2.714, 5.289], [2.616, 6.594, 12.172], [1.383, 4.032, 7.44], [1.86, 5.415, 5.278], [4.829, 0.07, 7.565], [0.993, 2.921, 9.994], [5.09, -0.013, 13.523], [2.594, 0.757, 6.362], [7.766, 3.491, 6.358], [5.857, 2.618, 12.188], [0.278, 0.039, 5.482], [2.464, 6.873, 5.748], [5.699, 1.087, 9.997], [0.528, 1.597, 7.671], [10.122, 7.777, 10.886], [1.073, 1.298, 6.141], [8.073, 2.318, 14.568], [5.184, 6.415, 12.065], [9.008, 4.72, 19.502], [2.592, 8.444, 23.252], [1.121, 8.447, 21.859], [10.175, 10.22, 20.076], [9.092, 8.456, 21.652], [2.594, 1.442, 23.252], [6.142, 9.959, 18.256], [0.302, 1.288, 18.099], [7.956, -0.034, 18.935], [1.446, 10.196, 23.673], [7.774, 3.034, 19.901], [2.593, 4.94, 23.25], [10.509, 3.194, 22.137], [4.989, 3.491, 19.998], [7.846, 4.946, 23.236], [3.891, 6.693, 23.622], [5.256, 6.695, 22.146], [3.693, 8.528, 19.587], [3.89, 10.194, 23.627], [7.867, 5.484, 12.711], [10.233, 8.497, 17.983], [3.784, 2.161, 14.789], [9.092, 1.445, 21.654], [2.533, 6.904, 19.524], [1.124, 4.943, 21.854], [5.254, 10.195, 22.149], [3.659, 5.088, 19.651], [5.465, 1.37, 18.285], [4.818, 8.393, 17.875], [2.708, 5.386, 15.168], [3.838, 8.449, 21.666], [5.086, 6.676, 19.94], [9.894, 6.641, 19.854], [8.396, 2.608, 17.578], [2.923, 3.091, 17.143], [6.368, 8.446, 21.853], [5.257, 3.194, 22.146], [1.029, 3.195, 17.835], [5.694, 3.056, 16.429], [6.37, 1.443, 21.86], [1.866, 7.996, 16.686], [10.511, 6.695, 22.135], [5.992, 6.688, 17.98], [9.143, 6.698, 23.604], [6.7, 10.193, 23.671], [7.845, 8.446, 23.238], [9.096, 4.947, 21.651], [4.399, 4.649, 15.874], [1.446, 3.195, 23.673], [9.141, 10.198, 23.615], [3.842, 1.442, 21.666], [5.717, 6.249, 16.029], [1.086, 9.981, 17.496], [7.355, 5.178, 18.434], [7.848, 1.444, 23.242], [10.508, 10.198, 22.139], [3.89, 3.19, 23.622], [4.131, 1.559, 16.71], [9.188, 1.477, 19.464], [6.37, 4.946, 21.852], [6.701, 3.198, 23.667], [1.448, 6.692, 23.668], [2.365, 9.77, 18.94], [9.141, 3.196, 23.608], [9.018, 8.639, 19.506], [3.842, 4.941, 21.666], [6.292, 3.267, 18.508], [1.124, 1.446, 21.857], [6.702, 6.697, 23.666], [4.732, 4.982, 17.942], [6.492, 4.642, 11.091], [5.248, 9.867, 19.998], [5.947, 2.315, 14.225], [10.177, 4.814, 17.719], [10.384, 3.195, 19.863], [7.362, 8.096, 18.446], [5.531, -0.055, 16.09], [0.938, 6.61, 18.171], [3.712, 1.06, 11.592], [8.925, 3.57, 15.817], [0.664, 9.939, 15.273], [10.213, 5.129, 14.064], [1.913, 4.627, 18.902], [5.443, 4.447, 14.181], [1.715, 1.42, 14.528], [1.913, 8.42, 14.706], [1.803, 5.079, 13.363], [7.377, 3.102, 9.958], [2.525, 0.484, 16.434], [2.429, 10.195, 13.342], [6.264, 6.475, 13.889]]}, "notes_on_the_results": {"known_limit": "Where our DFT code holds a lanthanide's 4f shell in the core, it uses pslibrary's PAW files with an added f projector. That projector was set by agreement with VASP, so a repeat in VASP isn't wholly independent. "}, "run_times": ["melt and quench of 2 cells with the learned potential PET-MAD, 64 runs (165 atoms): 2,279 to 7,648 s each on 4 vCPUs (AMD EPYC, Intel Xeon).", "r²SCAN relaxation in our DFT code, 127 runs (165 atoms): 363 to 1,879 s each on 16 vCPUs (AMD EPYC, Intel Xeon).", "HSE06 single point in our DFT code, 4 runs (165 atoms): 775 to 1,304 s each on 16 vCPUs (AMD EPYC, Intel Xeon)."]}